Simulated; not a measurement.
{"subject": "A step of wet etching: the Si–C bond of Si(OSiH₃)₂(OH)–CH₃, attacked in water by two HF, with 3 further water molecules", "context": "The cluster is a free molecule that stands for one site of a low-k organosilicate, with no lattice to hold it. The etchant is met in concentrated HF. Clusters and etchants are crossed systematically, so this needn't be a workable etch, and one step's rate isn't a film's etch rate.", "cluster_smiles": "O[Si:1](O[SiH3])(O[SiH3])[CH3:2]", "etchant_smiles": "[FH:3].F", "numbered_atoms": "1 is the centre, 2 leaves it, and 3 or an atom like it attacks. Protons on N, O, S and halogens are free to move, so the names are of the starting forms.", "total_charge": 0, "method": {"search": "A learned potential (OrbMol-v2), with a correction for the solvent that we fitted to DFT, searched at random for the complexes, intermediates and saddles, with protons passing directly or by way of the other molecules. It kept only paths on which the named etchant breaks the named bond, though a water may bind the centre too, and which leave the cluster's other bonds whole. So an attack by another of the molecules, on another bond or on a capping group may be faster. Most of that search ran on a quicker network that we taught to copy the potential, which then refined the lowest. All structures are closed shells, so no path by way of radicals, or of the solid's own electrons and holes, was searched.", "structures_and_vibrations": "B3LYP-D4 in PySCF, in a C-PCM continuum of water with SMD's radii (but at least 2 Å for metals), then converged the lowest candidates, followed each saddle downhill to both its ends by relaxations in short steps, and gave the vibrations, by differences of its forces. Its basis is def2-SVP on H to F, and def2-TZVP on heavier atoms without the main groups' f functions, with diffuse functions on N, chalcogens and halogens. Every structure, vibration and energy here is from DFT or beyond. ", "energies": "Final energies are single points by PySCF, in the def2-TZVPD basis with density fitting, in SMD's continuum of water at 25 °C, with SMD18's radii for Br and I and at least 2 Å for each metal. Elements past Kr have def2's scalar-relativistic core potentials, and there is no other relativity, no spin–orbit coupling and no counterpoise correction. The second continuum is C-PCM, with 1.2 times the van der Waals radii (1.32 Å for H, and at least 2.4 Å for metals) and no surface tensions. The values in a vacuum are on the same structures. There most ions with two or more negative charges don't bind their last electrons, which only the basis holds in. CCSD(T) is a composite estimate of its basis limit in a vacuum, with ωB97M-V's solvation energy added: Hartree–Fock in quadruple zeta, MP2's correlation extrapolated from triple and quadruple zeta (both by PySCF), and Psi4's DLPNO-CCSD(T) less its local MP2 in triple zeta, with its normal cut-offs, but for a tight one on pairs and looser ones on triples. The bases are jun-cc-pV(n+d)Z for H, B to F and Al to Cl, cc-pwCVnZ for the d block, and aug-cc-pwCVnZ less its highest diffuse shell for the heavier p block, with core potentials from Cu on. The d block's outer cores and the heavier p block's d shells are correlated, and other cores are frozen. On 14 small reactions of ours, the local approximation was 0.014 eV (0.6% of their mean size) from canonical CCSD(T) on average, and at most 0.04 eV (3%), and bound every complex a little too weakly.", "charges_and_bond_orders": "Charges, Wiberg's bond orders (both in intrinsic atomic orbitals) and frontier levels are ωB97M-V's in SMD. Atoms are numbered by their lines in that point's own structure, and angles are in degrees.", "free_energies": "A free energy adds to each method's energy the zero-point and thermal terms of a rigid rotor and harmonic oscillator, with Grimme's free-rotor entropy for soft modes, at 1 mol/L. Each state is the lowest arrangement that was found for it, with no symmetry number or entropy of conformers, so values are for one bond. Changes of conformer and of hydrogen bonds, the moves of protons away from an intermediate's centre or within the reactants' and products' complexes, and a metal's uptake of water are all taken to be fast.", "barriers_and_rates": "The barrier is the largest rise in free energy along the path, from the separate reactants, their complex, or any intermediate that is reached before that rise's top. B3LYP-D4, with estimated thermal terms, judges which minima off the path are so reached. But where such a minimum seemed deep enough to raise the barrier, and its way in lay within about 30 kJ/mol of that top, ωB97M-V at 25 °C settles it for all methods. Every method's barrier is along the path that is lowest by ωB97M-V, which needn't be its own lowest. Rates are Eyring's, with no tunnelling or recrossing. The continuum is that of pure water at 25 °C at every temperature, which is a rough stand-in for a hot or concentrated bath, and its own entropy is counted in the energy. Bringing molecules together costs a gas's entropy here, so a barrier from the separate reactants probably grows too fast with temperature, by roughly 15 kJ/mol in 100 K, and these rates give no reliable activation energy."}, "known_errors": "These calculations missed their check against measurements, in every method. On 31 measured rates of molecules in water, ωB97M-V's barriers are 13 kJ/mol (17%) off on average, which is over a hundredfold in rate. It orders 49 of 53 clearly different pairs of molecules' rates rightly, but its differences are about as far off as the measured ones are large. Against 19 etch rates of Si, Ge and their compounds, each taken as one site's barrier, it's 27 kJ/mol (30%) off, and orders only 16 of 21 clear pairs rightly, so it doesn't predict selectivities. Its 22 activation energies are 30 kJ/mol (51%) too low on average. No molecule tested an oxidation, fluoride's attack on Si, or any bond of Si or Ge but Si–O, and nothing tested HfO₂, ZrO₂, a low-k film or any III–V compound but AlN. In our own tests, three new searches in place of the one, with an earlier and less thorough way of following them up, moved 102 barriers by 4 kJ/mol (6%) on average, 13 of them by over 10, and by at most 26. Converging and vibrating the structures again in a triple-zeta basis on every atom moved 21 smaller cases' barriers by 1.2 kJ/mol (1.4%) on average, and by at most 4. The forces leave out the grid's response. Adding it, on a finer grid, moved 34 structures' free energies by 0.3 kJ/mol on average (0.4% of a typical barrier), and by at most 3.", "separate_reactants": {"about": "The zero of every level is the cluster alone at 1 mol/L, and the etchant together with its waters at 1 mol/L, each in the continuum. That leaves out the coming together of HF and HF from a dilute bath, whose free energy is +4 kJ/mol by ωB97M-V at 1 mol/L, from three waters round each.", "cluster": {"centre": "Si2", "centre's_charge": 1.85, "centre's_neighbours": [{"atoms": "Si2–C1", "group": "CH₃, which leaves", "length_ang": 1.836, "bond_order": 0.81, "charge": -0.94}, {"atoms": "Si2–O3", "group": "OH", "length_ang": 1.646, "bond_order": 0.76, "charge": -0.91, "hydrogen_bonds_accepted": 0, "angle_from_the_leaving_atom": 108}, {"atoms": "Si2–O4", "group": "O(Si)", "length_ang": 1.638, "bond_order": 0.72, "charge": -1.02, "hydrogen_bonds_accepted": 0, "angle_from_the_leaving_atom": 112}, {"atoms": "Si2–O6", "group": "O(Si)", "length_ang": 1.639, "bond_order": 0.72, "charge": -1.02, "hydrogen_bonds_accepted": 0, "angle_from_the_leaving_atom": 110}], "highest_filled_eV": -10.955, "lowest_empty_eV": 0.766, "imaginary_modes_counted_as_real_per_cm": ["15i"]}, "etchant_with_its_waters": {"molecules": "2 HF + 3 H₂O", "highest_filled_eV": -11.835}}, "mechanism": "associative: the centre takes a new group, and the bond breaks afterwards", "lowest_path_found": [{"point": "the reactants' complex", "molecules": "Si₃CH₁₀O₃ + HF₂⁻ + H₃O⁺ + 2 H₂O", "free_energy_at_25_C_kJ_per_mol": {"ωB97M-V": 32.8, "PBE0-D3(BJ)": 26.2, "r²SCAN-D4": 24.3, "LC-ωPBE-D3(BJ)": 30.7, "ωB97M-V in C-PCM": 36.4}, "energy_without_thermal_terms_by_ωB97M-V_kJ_per_mol": -32.3, "centre": "Si2", "centre's_charge": 1.83, "centre's_neighbours": [{"atoms": "Si2–C7", "group": "CH₃, which leaves", "length_ang": 1.834, "bond_order": 0.82, "charge": -0.93}, {"atoms": "Si2–O1", "group": "OH", "length_ang": 1.643, "bond_order": 0.76, "charge": -0.89, "hydrogen_bonds_accepted": 1, "angle_from_the_leaving_atom": 109}, {"atoms": "Si2–O3", "group": "O(Si)", "length_ang": 1.633, "bond_order": 0.73, "charge": -1.01, "hydrogen_bonds_accepted": 0, "angle_from_the_leaving_atom": 112}, {"atoms": "Si2–O5", "group": "O(Si)", "length_ang": 1.657, "bond_order": 0.69, "charge": -1.0, "hydrogen_bonds_accepted": 1, "angle_from_the_leaving_atom": 111}]}, {"point": "saddle 1", "what": "Between the two ends of its descents, Si2–F9 forms and H24 moves from F9 to O12.", "unstable_mode_per_cm": "139i", "that_mode_mostly_changes": ["Si2–F9", "F9–H24"], "free_energy_at_25_C_kJ_per_mol": {"ωB97M-V": 74.4, "PBE0-D3(BJ)": 78.5, "r²SCAN-D4": 67.5, "LC-ωPBE-D3(BJ)": 80.7, "ωB97M-V in C-PCM": 84.5}, "energy_without_thermal_terms_by_ωB97M-V_kJ_per_mol": -1.4, "centre": "Si2", "centre's_charge": 1.8, "centre's_neighbours": [{"atoms": "Si2–C7", "group": "CH₃, which leaves", "length_ang": 1.856, "bond_order": 0.8, "charge": -0.91}, {"atoms": "Si2–O1", "group": "OH", "length_ang": 1.697, "bond_order": 0.66, "charge": -0.83, "hydrogen_bonds_accepted": 2, "angle_from_the_leaving_atom": 118}, {"atoms": "Si2–O3", "group": "O(Si)", "length_ang": 1.7, "bond_order": 0.63, "charge": -1.04, "hydrogen_bonds_accepted": 0, "angle_from_the_leaving_atom": 102}, {"atoms": "Si2–O5", "group": "O(Si)", "length_ang": 1.654, "bond_order": 0.71, "charge": -1.0, "hydrogen_bonds_accepted": 0, "angle_from_the_leaving_atom": 120}, {"atoms": "Si2–F9", "group": "F", "length_ang": 2.111, "bond_order": 0.23, "charge": -0.61, "hydrogen_bonds_accepted": 1, "angle_from_the_leaving_atom": 83}], "other_changing_bonds": [{"atoms": "F9–H24", "length_ang": 1.315, "bond_order": 0.26}, {"atoms": "O12–H24", "length_ang": 1.079, "bond_order": 0.56}]}, {"point": "intermediate 1", "what": "an adduct", "molecules": "Si₃CH₁₀O₃F⁻ + HF + H₃O⁺ + 2 H₂O", "free_energy_at_25_C_kJ_per_mol": {"ωB97M-V": 59.7, "PBE0-D3(BJ)": 62.6, "r²SCAN-D4": 54.5, "LC-ωPBE-D3(BJ)": 62.0, "ωB97M-V in C-PCM": 69.4}, "energy_without_thermal_terms_by_ωB97M-V_kJ_per_mol": -16.4, "centre": "Si2", "centre's_charge": 1.82, "centre's_neighbours": [{"atoms": "Si2–C7", "group": "CH₃, which leaves", "length_ang": 1.865, "bond_order": 0.78, "charge": -0.92}, {"atoms": "Si2–O1", "group": "OH", "length_ang": 1.705, "bond_order": 0.65, "charge": -0.84, "hydrogen_bonds_accepted": 1, "angle_from_the_leaving_atom": 120}, {"atoms": "Si2–O3", "group": "O(Si)", "length_ang": 1.674, "bond_order": 0.67, "charge": -1.0, "hydrogen_bonds_accepted": 0, "angle_from_the_leaving_atom": 120}, {"atoms": "Si2–O5", "group": "O(Si)", "length_ang": 1.842, "bond_order": 0.44, "charge": -0.95, "hydrogen_bonds_accepted": 1, "angle_from_the_leaving_atom": 92}, {"atoms": "Si2–F8", "group": "F", "length_ang": 1.745, "bond_order": 0.48, "charge": -0.65, "hydrogen_bonds_accepted": 0, "angle_from_the_leaving_atom": 95}]}, {"point": "saddle 2", "what": "Between the two ends of its descents, Si2–C7 breaks, H24 moves from F9 to C7 and H25 moves from O12 to F9.", "unstable_mode_per_cm": "1034i", "that_mode_mostly_changes": ["F9–H24", "C7–H24"], "free_energy_at_25_C_kJ_per_mol": {"ωB97M-V": 175.2, "PBE0-D3(BJ)": 173.8, "r²SCAN-D4": 155.1, "LC-ωPBE-D3(BJ)": 177.4, "ωB97M-V in C-PCM": 184.2}, "energy_without_thermal_terms_by_ωB97M-V_kJ_per_mol": 99.2, "centre": "Si2", "centre's_charge": 1.87, "centre's_neighbours": [{"atoms": "Si2–C7", "group": "CH₄, which leaves", "length_ang": 2.06, "bond_order": 0.44, "charge": -0.86}, {"atoms": "Si2–O1", "group": "OH", "length_ang": 1.676, "bond_order": 0.7, "charge": -0.85, "hydrogen_bonds_accepted": 1, "angle_from_the_leaving_atom": 131}, {"atoms": "Si2–O3", "group": "O(Si)", "length_ang": 1.664, "bond_order": 0.68, "charge": -1.01, "hydrogen_bonds_accepted": 0, "angle_from_the_leaving_atom": 114}, {"atoms": "Si2–O5", "group": "O(Si)", "length_ang": 1.723, "bond_order": 0.57, "charge": -1.01, "hydrogen_bonds_accepted": 1, "angle_from_the_leaving_atom": 87}, {"atoms": "Si2–F8", "group": "F", "length_ang": 1.71, "bond_order": 0.5, "charge": -0.63, "hydrogen_bonds_accepted": 0, "angle_from_the_leaving_atom": 84}], "other_changing_bonds": [{"atoms": "C7–H24", "length_ang": 1.31, "bond_order": 0.47}, {"atoms": "F9–H24", "length_ang": 1.267, "bond_order": 0.3}, {"atoms": "F9–H25", "length_ang": 1.447, "bond_order": 0.19}, {"atoms": "O12–H25", "length_ang": 1.032, "bond_order": 0.64}]}, {"point": "the products' complex", "molecules": "Si₃H₇O₃F + CH₄ + HF + 3 H₂O", "free_energy_at_25_C_kJ_per_mol": {"ωB97M-V": -78.1, "PBE0-D3(BJ)": -68.3, "r²SCAN-D4": -81.6, "LC-ωPBE-D3(BJ)": -71.0, "ωB97M-V in C-PCM": -79.2}, "energy_without_thermal_terms_by_ωB97M-V_kJ_per_mol": -135.6, "centre": "Si2", "centre's_charge": 2.0, "centre's_neighbours": [{"atoms": "Si2–C7", "group": "CH₄, which leaves", "length_ang": 3.782, "bond_order": 0, "charge": -0.67}, {"atoms": "Si2–O1", "group": "OH", "length_ang": 1.62, "bond_order": 0.78, "charge": -0.91, "hydrogen_bonds_accepted": 1}, {"atoms": "Si2–O3", "group": "O(Si)", "length_ang": 1.599, "bond_order": 0.75, "charge": -1.01, "hydrogen_bonds_accepted": 0}, {"atoms": "Si2–O5", "group": "O(Si)", "length_ang": 1.607, "bond_order": 0.75, "charge": -1.01, "hydrogen_bonds_accepted": 0}, {"atoms": "Si2–F8", "group": "F", "length_ang": 1.61, "bond_order": 0.62, "charge": -0.58, "hydrogen_bonds_accepted": 0}], "imaginary_modes_counted_as_real_per_cm": ["18i"]}], "barrier": {"at_25_C_kJ_per_mol": {"ωB97M-V": 175.2, "PBE0-D3(BJ)": 173.8, "r²SCAN-D4": 155.1, "LC-ωPBE-D3(BJ)": 177.4, "ωB97M-V in C-PCM": 184.2}, "range_over_the_methods_kJ_per_mol": 29.1, "that_range_as_percent_of_ωB97M-V's_barrier": 17, "by_ωB97M-V_it_runs": "from the separate reactants to saddle 2", "its_parts_by_ωB97M-V_kJ_per_mol": {"energy_in_a_vacuum": 99.1, "the_continuum": 0.1, "zero_point_energy": 10.7, "thermal_enthalpy": -6.0, "minus_T_times_entropy": 71.3}, "the_same_rise_by_the_structures'_B3LYP-D4_kJ_per_mol": 192.0}, "rates": [{"celsius": 25, "barrier_by_ωB97M-V_kJ_per_mol": 175.2, "log10_of_the_rate_per_second_with_1_mol_per_L_of_etchant_with_its_parts_together": {"ωB97M-V": -17.9, "PBE0-D3(BJ)": -17.7, "r²SCAN-D4": -14.4, "LC-ωPBE-D3(BJ)": -18.3, "ωB97M-V in C-PCM": -19.5}}, {"celsius": 80, "barrier_by_ωB97M-V_kJ_per_mol": 187.9, "log10_of_the_rate_per_second_with_1_mol_per_L_of_etchant_with_its_parts_together": {"ωB97M-V": -14.9, "PBE0-D3(BJ)": -14.7, "r²SCAN-D4": -12.0, "LC-ωPBE-D3(BJ)": -15.2, "ωB97M-V in C-PCM": -16.3}}], "another_path": {"mechanism": "associative: the centre takes a new group, and the bond breaks afterwards", "points": ["the reactants' complex", {"point": "saddle 3", "what": "Between the two ends of its descents, Si2–F8 forms, Si2–O12 forms, H25 moves from O11 to O10 and H26 moves from O10 to O5.", "unstable_mode_per_cm": "461i", "that_mode_mostly_changes": ["O10–H26", "O5–H26"], "free_energy_at_25_C_kJ_per_mol": {"ωB97M-V": 131.8, "PBE0-D3(BJ)": 146.9, "r²SCAN-D4": 134.3, "LC-ωPBE-D3(BJ)": 141.7, "ωB97M-V in C-PCM": 142.6}, "energy_without_thermal_terms_by_ωB97M-V_kJ_per_mol": 63.4, "centre": "Si2", "centre's_charge": 1.74, "centre's_neighbours": [{"atoms": "Si2–C7", "group": "CH₃, which leaves", "length_ang": 1.889, "bond_order": 0.79, "charge": -0.88}, {"atoms": "Si2–O1", "group": "OH", "length_ang": 1.71, "bond_order": 0.66, "charge": -0.89, "hydrogen_bonds_accepted": 0, "angle_from_the_leaving_atom": 166}, {"atoms": "Si2–O3", "group": "O(Si)", "length_ang": 1.711, "bond_order": 0.61, "charge": -1.03, "hydrogen_bonds_accepted": 0, "angle_from_the_leaving_atom": 94}, {"atoms": "Si2–O5", "group": "OH(Si)", "length_ang": 1.804, "bond_order": 0.48, "charge": -0.88, "hydrogen_bonds_accepted": 0, "angle_from_the_leaving_atom": 97}, {"atoms": "Si2–F8", "group": "F", "length_ang": 1.902, "bond_order": 0.35, "charge": -0.57, "hydrogen_bonds_accepted": 2, "angle_from_the_leaving_atom": 88}, {"atoms": "Si2–O12", "group": "OH₂", "length_ang": 2.264, "bond_order": 0.22, "charge": -0.7, "hydrogen_bonds_accepted": 0, "angle_from_the_leaving_atom": 85}], "other_changing_bonds": [{"atoms": "O5–H26", "length_ang": 1.177, "bond_order": 0.44}, {"atoms": "O10–H26", "length_ang": 1.241, "bond_order": 0.39}]}, {"point": "intermediate 2", "what": "an adduct", "molecules": "Si₃CH₁₃O₄F + HF + 2 H₂O", "free_energy_at_25_C_kJ_per_mol": {"ωB97M-V": 97.9, "PBE0-D3(BJ)": 114.3, "r²SCAN-D4": 101.6, "LC-ωPBE-D3(BJ)": 105.7, "ωB97M-V in C-PCM": 103.0}, "energy_without_thermal_terms_by_ωB97M-V_kJ_per_mol": 23.5, "centre": "Si2", "centre's_charge": 1.76, "centre's_neighbours": [{"atoms": "Si2–C7", "group": "CH₃, which leaves", "length_ang": 1.899, "bond_order": 0.77, "charge": -0.89}, {"atoms": "Si2–O1", "group": "OH₂", "length_ang": 2.0, "bond_order": 0.34, "charge": -0.7, "hydrogen_bonds_accepted": 0, "angle_from_the_leaving_atom": 88}, {"atoms": "Si2–O3", "group": "O(Si)", "length_ang": 1.712, "bond_order": 0.59, "charge": -1.01, "hydrogen_bonds_accepted": 0, "angle_from_the_leaving_atom": 168}, {"atoms": "Si2–O5", "group": "OH(Si)", "length_ang": 1.985, "bond_order": 0.34, "charge": -0.82, "hydrogen_bonds_accepted": 0, "angle_from_the_leaving_atom": 88}, {"atoms": "Si2–F8", "group": "F", "length_ang": 1.699, "bond_order": 0.51, "charge": -0.63, "hydrogen_bonds_accepted": 0, "angle_from_the_leaving_atom": 95}, {"atoms": "Si2–O12", "group": "OH", "length_ang": 1.786, "bond_order": 0.53, "charge": -0.79, "hydrogen_bonds_accepted": 1, "angle_from_the_leaving_atom": 97}], "imaginary_modes_counted_as_real_per_cm": ["78i"]}, {"point": "saddle 4", "what": "Between the two ends of its descents, Si2–O12 breaks.", "unstable_mode_per_cm": "114i", "that_mode_mostly_changes": ["Si2–O12"], "free_energy_at_25_C_kJ_per_mol": {"ωB97M-V": 132.9, "PBE0-D3(BJ)": 150.3, "r²SCAN-D4": 137.1, "LC-ωPBE-D3(BJ)": 144.6, "ωB97M-V in C-PCM": 139.1}, "energy_without_thermal_terms_by_ωB97M-V_kJ_per_mol": 51.1, "centre": "Si2", "centre's_charge": 1.77, "centre's_neighbours": [{"atoms": "Si2–C7", "group": "CH₃, which leaves", "length_ang": 1.881, "bond_order": 0.8, "charge": -0.89}, {"atoms": "Si2–O1", "group": "OH", "length_ang": 1.707, "bond_order": 0.67, "charge": -0.86, "hydrogen_bonds_accepted": 1, "angle_from_the_leaving_atom": 158}, {"atoms": "Si2–O3", "group": "O(Si)", "length_ang": 1.782, "bond_order": 0.52, "charge": -0.96, "hydrogen_bonds_accepted": 1, "angle_from_the_leaving_atom": 93}, {"atoms": "Si2–O5", "group": "OH(Si)", "length_ang": 1.835, "bond_order": 0.44, "charge": -0.83, "hydrogen_bonds_accepted": 0, "angle_from_the_leaving_atom": 102}, {"atoms": "Si2–F8", "group": "F", "length_ang": 1.732, "bond_order": 0.48, "charge": -0.63, "hydrogen_bonds_accepted": 0, "angle_from_the_leaving_atom": 92}, {"atoms": "Si2–O12", "group": "OH₂", "length_ang": 2.471, "bond_order": 0.16, "charge": -0.75, "hydrogen_bonds_accepted": 0, "angle_from_the_leaving_atom": 79}]}, {"point": "intermediate 3", "what": "an adduct", "molecules": "Si₃CH₁₁O₃F + HF + 3 H₂O", "free_energy_at_25_C_kJ_per_mol": {"ωB97M-V": 48.0, "PBE0-D3(BJ)": 54.8, "r²SCAN-D4": 49.2, "LC-ωPBE-D3(BJ)": 52.6, "ωB97M-V in C-PCM": 50.1}, "energy_without_thermal_terms_by_ωB97M-V_kJ_per_mol": -19.2, "centre": "Si2", "centre's_charge": 1.84, "centre's_neighbours": [{"atoms": "Si2–C7", "group": "CH₃, which leaves", "length_ang": 1.855, "bond_order": 0.8, "charge": -0.92}, {"atoms": "Si2–O1", "group": "OH", "length_ang": 1.676, "bond_order": 0.7, "charge": -0.86, "hydrogen_bonds_accepted": 1, "angle_from_the_leaving_atom": 120}, {"atoms": "Si2–O3", "group": "O(Si)", "length_ang": 1.656, "bond_order": 0.69, "charge": -1.0, "hydrogen_bonds_accepted": 0, "angle_from_the_leaving_atom": 119}, {"atoms": "Si2–O5", "group": "OH(Si)", "length_ang": 2.046, "bond_order": 0.29, "charge": -0.85, "hydrogen_bonds_accepted": 0, "angle_from_the_leaving_atom": 88}, {"atoms": "Si2–F8", "group": "F", "length_ang": 1.696, "bond_order": 0.53, "charge": -0.63, "hydrogen_bonds_accepted": 0, "angle_from_the_leaving_atom": 99}]}, {"point": "saddle 5", "what": "Between the two ends of its descents, Si2–C7 breaks, H24 moves from F9 to C7, H25 moves from O12 to F9 and H28 moves from O5 to O12.", "unstable_mode_per_cm": "1033i", "that_mode_mostly_changes": ["F9–H24", "C7–H24"], "free_energy_at_25_C_kJ_per_mol": {"ωB97M-V": 181.1, "PBE0-D3(BJ)": 179.5, "r²SCAN-D4": 161.6, "LC-ωPBE-D3(BJ)": 182.9, "ωB97M-V in C-PCM": 187.4}, "energy_without_thermal_terms_by_ωB97M-V_kJ_per_mol": 106.5, "centre": "Si2", "centre's_charge": 1.87, "centre's_neighbours": [{"atoms": "Si2–C7", "group": "CH₄, which leaves", "length_ang": 2.066, "bond_order": 0.43, "charge": -0.86}, {"atoms": "Si2–O1", "group": "OH", "length_ang": 1.671, "bond_order": 0.71, "charge": -0.86, "hydrogen_bonds_accepted": 1, "angle_from_the_leaving_atom": 130}, {"atoms": "Si2–O3", "group": "O(Si)", "length_ang": 1.658, "bond_order": 0.68, "charge": -1.01, "hydrogen_bonds_accepted": 0, "angle_from_the_leaving_atom": 113}, {"atoms": "Si2–O5", "group": "O(Si)", "length_ang": 1.736, "bond_order": 0.55, "charge": -1.0, "hydrogen_bonds_accepted": 1, "angle_from_the_leaving_atom": 87}, {"atoms": "Si2–F8", "group": "F", "length_ang": 1.702, "bond_order": 0.51, "charge": -0.62, "hydrogen_bonds_accepted": 0, "angle_from_the_leaving_atom": 84}], "other_changing_bonds": [{"atoms": "C7–H24", "length_ang": 1.309, "bond_order": 0.47}, {"atoms": "F9–H24", "length_ang": 1.269, "bond_order": 0.3}, {"atoms": "F9–H25", "length_ang": 1.49, "bond_order": 0.17}, {"atoms": "O12–H25", "length_ang": 1.024, "bond_order": 0.65}]}, "the products' complex"], "barrier_at_25_C_kJ_per_mol": {"ωB97M-V": 181.1, "PBE0-D3(BJ)": 179.5, "r²SCAN-D4": 161.6, "LC-ωPBE-D3(BJ)": 182.9, "ωB97M-V in C-PCM": 187.4}}, "net_reaction": {"about": "That bond's reaction with the neutral reagent, between separate molecules in the continuum with no explicit water, each at 1 mol/L but for water, which is pure. Against eight measured equilibria, ωB97M-V's net reactions are 28 kJ/mol (109%) too favourable for the four in which HF replaces a borate's OH, and 6 (47%) off on average for the rest. Against the NBS tables (Wagman et al., J. Phys. Chem. Ref. Data 11, Suppl. 2, 1982), ωB97M-V in SMD hydrates a lone HF 14 kJ/mol (43%) too weakly, and a water 4 kJ/mol (16%) too strongly, which by itself makes the side with HF too high.", "smiles": "C[Si](O)(O[SiH3])O[SiH3] + F >> C + O[Si](F)(O[SiH3])O[SiH3]", "free_energy_at_25_C_kJ_per_mol": {"ωB97M-V": -127.1, "PBE0-D3(BJ)": -120.1, "r²SCAN-D4": -133.5, "LC-ωPBE-D3(BJ)": -120.8, "CCSD(T)": -130.2, "ωB97M-V in C-PCM": -133.3}, "energy_without_thermal_terms_by_ωB97M-V_kJ_per_mol": -126.7}, "other_saddles_or_held_points": {"about": "These are the structures' own B3LYP-D4 energies, with no thermal terms, above the reactants' complex. None is on the paths above.", "list": [{"between": ["the reactants' complex", "an adduct"], "is_a_saddle": true, "energy_kJ_per_mol": 64.0, "changing_bonds_ang": ["O–H 1.31", "Si–F 2.09", "F–H 1.32", "F–H 1.02", "O–H 1.52", "O–H 1.03", "O–H 1.12"]}, {"between": ["the products' complex", "an adduct"], "is_a_saddle": true, "energy_kJ_per_mol": 175.5, "changing_bonds_ang": ["O–H 1.40", "Si–C 2.06", "C–H 1.33", "F–H 1.24", "F–H 1.65", "O–H 1.07", "O–H 1.05", "O–H 1.47"]}]}, "starts_in_the_search": 8167, "series": ["Si–CH₃, with OH or OSiH₃ on the centre, in which what changes is the number of OSiH₃ groups on the centre", "Si(OSiH₃)₂(OH)–CH₃ with each etchant"], "structures_ang": {"the separate cluster": ["C -2.370 0.268 -0.592", "Si -0.568 0.614 -0.525", "O -0.275 1.961 -1.425", "O 0.326 -0.616 -1.134", "Si 1.053 -2.071 -0.889", "O -0.092 0.852 1.025", "Si 1.154 0.907 2.098", "H -2.609 -0.626 0.006", "H -2.947 1.116 -0.190", "H -2.694 0.088 -1.629", "H 0.640 2.259 -1.546", "H 2.512 -1.926 -1.109", "H 0.805 -2.539 0.496", "H 0.502 -3.053 -1.853", "H 1.724 2.275 2.136", "H 0.633 0.546 3.437", "H 2.209 -0.055 1.694"], "the reactants' complex": ["O -0.898 0.197 -1.091", "Si 0.668 -0.273 -0.935", "O 0.955 -1.601 -1.841", "Si 0.424 -2.808 -2.826", "O 0.931 -0.730 0.636", "Si 1.088 -2.177 1.444", "C 1.763 1.125 -1.393", "F -2.800 0.280 2.293", "F -2.674 -1.017 0.405", "O -1.575 2.781 -0.507", "O 1.007 1.479 2.369", "O -1.401 2.306 2.008", "H -1.595 -0.290 -0.578", "H -1.007 -2.602 -3.155", "H 1.232 -2.799 -4.068", "H 0.595 -4.104 -2.129", "H 0.002 -3.099 1.039", "H 2.402 -2.784 1.129", "H 0.997 -1.874 2.888", "H 1.552 1.462 -2.420", "H 1.608 1.975 -0.711", "H 2.821 0.822 -1.337", "H -1.993 1.475 2.147", "H -2.742 -0.416 1.304", "H -1.314 1.888 -0.844", "H -0.892 3.390 -0.829", "H 1.673 2.113 2.060", "H 1.077 0.710 1.762", "H -0.432 2.014 2.169", "H -1.470 2.557 1.012"], "saddle 1": ["O 0.880 -0.668 0.482", "Si 0.581 0.895 -0.107", "O 2.217 1.315 -0.300", "Si 3.162 1.752 -1.561", "O 0.159 0.998 -1.703", "Si -1.154 0.678 -2.643", "C 0.006 2.182 1.101", "F -2.279 -3.398 0.772", "F -1.407 0.203 0.062", "O -0.364 -2.837 -0.537", "O 0.057 -1.210 3.083", "O -2.234 -1.045 1.929", "H 0.275 -0.479 3.683", "H 3.262 0.675 -2.580", "H 2.657 2.981 -2.228", "H 4.524 2.028 -1.036", "H -0.754 1.035 -4.028", "H -2.329 1.502 -2.276", "H -1.512 -0.761 -2.627", "H -0.337 1.709 2.035", "H 0.810 2.891 1.343", "H -0.847 2.741 0.687", "H 1.828 -0.876 0.457", "H -1.892 -0.465 1.086", "H -1.442 -3.165 0.180", "H 0.066 -2.020 -0.159", "H -0.641 -2.593 -1.436", "H 0.497 -0.990 2.229", "H -1.403 -1.118 2.520", "H -2.386 -1.962 1.573"], "intermediate 1": ["O 1.173 0.677 -1.289", "Si 0.112 1.536 -0.267", "O -1.474 1.019 -0.112", "Si -2.869 1.186 -0.960", "O 0.540 0.299 1.029", "Si -0.557 -0.514 1.965", "C 0.747 2.946 0.776", "F -0.326 2.542 -1.625", "F 2.827 -0.158 1.474", "O -1.311 -2.544 -1.476", "O 1.188 -1.859 -1.460", "O 2.502 -2.691 0.580", "H 1.235 1.059 -2.178", "H -3.332 2.596 -0.986", "H -3.893 0.360 -0.273", "H -2.717 0.697 -2.353", "H -1.359 -1.502 1.206", "H -1.463 0.404 2.694", "H 0.250 -1.265 2.962", "H 0.676 3.923 0.279", "H 0.178 2.989 1.719", "H 1.799 2.767 1.051", "H 0.211 -2.147 -1.448", "H 1.817 0.080 1.274", "H 1.963 -3.173 1.227", "H -1.722 -2.262 -0.642", "H 1.201 -0.831 -1.376", "H 1.669 -2.243 -0.637", "H 2.723 -1.834 1.013", "H -1.786 -2.054 -2.167"], "saddle 2": ["O -0.045 -0.215 -1.732", "Si -0.358 0.863 -0.486", "O -1.950 1.315 -0.317", "Si -2.954 2.453 -0.952", "O -0.491 -0.408 0.670", "Si -1.872 -1.214 1.088", "C 0.921 1.782 0.841", "F -0.006 2.200 -1.492", "F 2.661 0.677 -0.642", "O 1.050 -2.660 -1.562", "O 1.621 -1.438 2.128", "O 2.901 -1.718 -0.071", "H 0.177 0.200 -2.578", "H -2.527 3.817 -0.554", "H -4.308 2.191 -0.410", "H -2.996 2.367 -2.432", "H -2.655 -1.626 -0.103", "H -2.733 -0.412 1.990", "H -1.437 -2.432 1.817", "H -0.090 2.144 1.115", "H 1.281 1.270 1.742", "H 1.468 2.712 0.634", "H 0.835 -1.044 1.675", "H 1.646 1.124 -0.029", "H 2.870 -0.725 -0.351", "H 0.465 -3.271 -1.087", "H 1.303 -2.255 2.542", "H 2.475 -1.708 0.863", "H 2.203 -2.183 -0.671", "H 0.546 -1.805 -1.634"], "the products' complex": ["O 1.305 0.684 -1.696", "Si 0.464 1.186 -0.406", "O 0.775 0.316 0.899", "Si 1.365 -0.424 2.240", "O -1.103 1.218 -0.761", "Si -2.636 0.633 -0.586", "C -1.443 2.499 2.586", "F 0.886 2.709 -0.103", "F 1.549 -2.902 -0.186", "O 3.228 -1.040 -1.264", "O -0.199 -1.033 -3.298", "O -0.641 -2.326 -1.000", "H 2.091 0.071 -1.543", "H 1.394 0.553 3.354", "H 2.737 -0.913 1.976", "H 0.474 -1.553 2.588", "H -3.010 -0.100 -1.816", "H -3.545 1.785 -0.396", "H -2.706 -0.266 0.587", "H -1.609 1.414 2.534", "H -1.981 2.913 3.450", "H -1.811 2.972 1.664", "H -0.982 -0.588 -3.656", "H -0.367 2.697 2.692", "H 0.609 -2.672 -0.536", "H 3.862 -0.742 -0.593", "H 0.331 -0.320 -2.876", "H -0.556 -1.903 -1.902", "H -1.202 -3.108 -1.118", "H 2.719 -1.761 -0.833"], "saddle 3": ["O 0.797 0.928 -1.416", "Si -0.097 0.540 -0.011", "O 0.666 1.797 0.863", "Si 1.570 3.109 0.515", "O 1.001 -0.802 0.485", "Si 2.561 -1.040 -0.103", "C -1.435 0.253 1.291", "F -1.015 -0.677 -1.148", "F -2.241 -0.278 -3.217", "O 0.050 -2.688 1.657", "O -1.808 -3.076 -0.140", "O -1.570 2.005 -0.913", "H -1.585 -2.244 -0.612", "H 0.909 3.992 -0.484", "H 1.744 3.888 1.769", "H 2.921 2.766 0.001", "H 3.364 0.185 0.074", "H 2.537 -1.462 -1.519", "H 3.111 -2.135 0.729", "H -2.132 -0.560 1.046", "H -0.945 0.007 2.246", "H -2.021 1.167 1.464", "H 0.572 0.405 -2.196", "H -1.752 -0.404 -2.386", "H -0.710 -2.954 1.046", "H 0.537 -1.692 1.099", "H -0.349 -2.423 2.502", "H -1.612 -3.790 -0.766", "H -1.929 2.646 -0.279", "H -1.138 2.537 -1.600"], "intermediate 2": ["O 1.552 0.321 0.287", "Si -0.412 0.173 0.636", "O -0.514 0.632 -1.010", "Si -1.671 1.335 -1.928", "O -0.227 -1.645 -0.138", "Si 0.068 -1.969 -1.768", "C 0.006 -0.567 2.334", "F -2.090 -0.053 0.772", "F 0.381 3.729 -0.061", "O 2.223 2.275 -1.357", "O -0.215 -3.768 1.378", "O -0.465 1.884 1.145", "H 1.841 1.041 -0.354", "H -2.795 0.407 -2.215", "H -2.232 2.549 -1.285", "H -1.046 1.721 -3.218", "H 0.313 -3.431 -1.806", "H 1.267 -1.254 -2.243", "H -1.112 -1.657 -2.596", "H -0.784 -1.268 2.646", "H 0.071 0.211 3.112", "H 0.958 -1.119 2.342", "H 2.111 0.398 1.075", "H -0.373 2.036 2.096", "H 3.119 2.611 -1.202", "H -0.235 -2.440 0.489", "H 1.620 2.950 -0.969", "H -0.853 -4.428 1.064", "H -0.013 2.886 0.492", "H -0.496 -3.559 2.284"], "saddle 4": ["O -0.767 -1.492 0.503", "Si 0.426 -0.271 0.545", "O -0.800 0.828 -0.137", "Si -2.270 0.439 -0.819", "O 1.168 -0.500 -1.117", "Si 2.249 -1.741 -1.563", "C 1.459 1.141 1.236", "F 1.553 -1.462 1.099", "F -0.114 3.052 -0.841", "O 0.904 1.370 -2.787", "O -2.717 -1.704 2.457", "O -0.481 -0.086 2.836", "H -2.191 -1.688 1.626", "H -2.772 1.702 -1.416", "H -2.135 -0.568 -1.896", "H -3.247 -0.020 0.192", "H 1.626 -3.041 -1.257", "H 3.546 -1.564 -0.885", "H 2.400 -1.557 -3.023", "H 2.097 0.799 2.063", "H 0.846 1.980 1.592", "H 2.119 1.523 0.441", "H -0.411 -2.374 0.679", "H -0.395 2.151 -0.475", "H 0.645 2.163 -2.272", "H 1.045 0.280 -1.810", "H 1.754 1.591 -3.200", "H -3.543 -1.248 2.237", "H -0.645 0.833 3.097", "H -1.353 -0.535 2.894"], "intermediate 3": ["O -1.841 0.256 -0.275", "Si -0.921 1.037 0.888", "O 0.567 1.611 0.440", "Si 1.235 2.997 -0.144", "O 0.101 -0.735 0.914", "Si 1.775 -0.848 0.930", "C -1.285 0.764 2.686", "F -1.716 2.522 0.689", "F -0.469 -3.357 -1.686", "O -1.154 -2.994 0.894", "O 1.380 0.382 -2.967", "O -0.788 -1.103 -2.341", "H 1.742 0.225 -3.853", "H 0.559 3.425 -1.392", "H 2.660 2.708 -0.426", "H 1.144 4.086 0.860", "H 2.363 -0.465 -0.369", "H 2.329 -0.022 2.022", "H 2.065 -2.279 1.188", "H -1.771 -0.212 2.835", "H -1.936 1.549 3.097", "H -0.346 0.751 3.261", "H -2.567 0.797 -0.623", "H -0.581 -2.338 -1.992", "H -0.983 -3.256 -0.040", "H -0.437 -1.599 0.953", "H -2.116 -2.896 0.962", "H 2.122 0.217 -2.363", "H -1.175 -0.612 -1.568", "H 0.043 -0.614 -2.581"], "saddle 5": ["O 0.343 0.237 -1.503", "Si -0.403 1.012 -0.225", "O -2.055 0.901 -0.137", "Si -3.369 1.732 -0.676", "O -0.164 -0.371 0.798", "Si -1.307 -1.294 1.560", "C 0.424 2.140 1.296", "F -0.440 2.490 -1.067", "F 2.582 1.423 0.161", "O 2.849 -2.685 -0.803", "O 0.414 -2.459 -1.893", "O 2.371 -0.924 0.944", "H 0.479 0.783 -2.291", "H -3.402 3.097 -0.095", "H -4.569 0.983 -0.237", "H -3.364 1.829 -2.156", "H -2.205 -1.976 0.599", "H -2.111 -0.488 2.510", "H -0.552 -2.320 2.320", "H -0.671 2.177 1.467", "H 0.815 1.694 2.220", "H 0.702 3.197 1.182", "H 0.335 -2.626 -2.844", "H 1.406 1.698 0.552", "H 2.643 -0.001 0.594", "H 1.967 -2.716 -1.270", "H 0.337 -1.478 -1.792", "H 1.359 -0.846 0.953", "H 2.614 -1.651 0.237", "H 2.971 -3.561 -0.405"]}, "run_times": ["search by a learned potential (OrbMol-v2) plus a model of solvation (30 atoms): 791 s on 32 vCPUs (AMD EPYC).", "convergence of saddles, with the descents to their ends, by B3LYP-D4 in C-PCM water, in PySCF, 9 runs (30 atoms): 609 to 1,324 s each on 16 vCPUs (AMD EPYC, Intel Xeon).", "relaxation of the lowest candidates by B3LYP-D4 in C-PCM water, in PySCF, 7 runs (30 atoms): 162 to 649 s each on 16 vCPUs (AMD EPYC, Intel Xeon).", "vibrations by B3LYP-D4 in C-PCM water, in PySCF, 10 runs (30 atoms): 489 to 1,220 s each on 32 vCPUs (AMD EPYC, Intel Xeon).", "def2-TZVPD single points in PySCF, in four functionals in SMD water, and in ωB97M-V also in C-PCM and a vacuum, 14 runs (30 atoms): 534 to 1,060 s each on 8 vCPUs (AMD EPYC, Intel Xeon).", "search by a learned potential (OrbMol-v2) plus a model of solvation, 3 runs (13 to 17 atoms): 109 to 240 s each on 16 vCPUs (AMD EPYC).", "relaxation of the lowest candidates by B3LYP-D4 in C-PCM water, in PySCF (17 atoms): 146 s on 8 vCPUs (AMD EPYC).", "vibrations by B3LYP-D4 in C-PCM water, in PySCF, 2 runs (14 to 17 atoms): 130 to 178 s each on 16 vCPUs (AMD EPYC).", "relaxation of the lowest candidates by B3LYP-D4 in C-PCM water, in PySCF, 4 runs (2 to 14 atoms): 12 to 327 s each on 4 vCPUs (AMD EPYC).", "vibrations by B3LYP-D4 in C-PCM water, in PySCF, 3 runs (2 to 13 atoms): 7 to 175 s each on 4 vCPUs (AMD EPYC).", "search by a learned potential (OrbMol-v2) plus a model of solvation, 2 runs (2 to 5 atoms): 11 to 12 s each on 4 vCPUs (AMD EPYC).", "def2-TZVPD single points in PySCF, in four functionals in SMD water, and in ωB97M-V also in C-PCM and a vacuum, 5 runs (2 to 17 atoms): 11 to 255 s each on 4 vCPUs (AMD EPYC)."]}